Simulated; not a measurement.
{"formula": "C3H3Cu3I3N3", "space_group": "Pnma", "property": "electric field gradients and quadrupole couplings", "method": {"name": "r²SCAN+rVV10", "program": "dft", "known_error": "In our tests on 74 crystals, 83 quadrupole couplings of various elements lay typically 10% from the measured ones, and within 25% four times in five, though small ones can be far off."}, "notes": ["The gradients are for atoms at rest. Vzz is the tensor's principal value of largest size. A coupling is the size of eQVzz/h, for the isotope's tabulated quadrupole moment Q (Stone, IAEA, INDC(NDS)-0833, 2021). A site's number counts its element's sites in the structure's order.", "Spin–orbit coupling is left out, which can move the gradients at and beside I. In our tests it moved some heavy elements' by next to nothing, and Bi's in Bi₂Se₃ by over half.", "Our tests had no ²H, and no ¹⁴N in a molecule. Where water or a CH₃, NH₃ or NH₄ group turns, a measured coupling is an average, and can be far smaller.", "The remaining notes are on the crystal's structure and ground state.", "r²SCAN binds monovalent Cu in halides too weakly against divalent Cu and the metal, by 0.3 to 0.5 eV for each Cu atom in our tests against measurement. So it makes the real CuCl, CuBr and CuI unstable, and halides with less Cu too stable.", "r²SCAN+rVV10 puts Cu's and Ag's filled d levels too high, so such a compound's gap is typically 0.6 to 1.1 eV too narrow, and can close."], "caution": "Some of these results are doubtful; see the notes after them.", "values": {"sites": {"Cu1": {"Vzz_1e21_V_per_m2": -3.51, "asymmetry": 0.6, "Vzz_axis": "towards a neighbouring N", "isotope": "63Cu", "quadrupole_coupling_size_MHz": 18.7, "highest_NQR_line_MHz": 9.87}, "Cu2": {"Vzz_1e21_V_per_m2": -3.38, "asymmetry": 0.98, "isotope": "63Cu", "quadrupole_coupling_size_MHz": 18.0, "highest_NQR_line_MHz": 10.3}, "C1": {"Vzz_1e21_V_per_m2": 3.22, "asymmetry": 0.82}, "C2": {"Vzz_1e21_V_per_m2": 3.43, "asymmetry": 0.86}, "N1": {"Vzz_1e21_V_per_m2": -6.62, "asymmetry": 0.18, "isotope": "14N", "quadrupole_coupling_size_MHz": 3.27, "highest_NQR_line_MHz": 2.6}, "N2": {"Vzz_1e21_V_per_m2": -6.85, "asymmetry": 0.21, "isotope": "14N", "quadrupole_coupling_size_MHz": 3.39, "highest_NQR_line_MHz": 2.72}, "H1": {"Vzz_1e21_V_per_m2": 2.74, "asymmetry": 0.08, "isotope": "2H", "quadrupole_coupling_size_MHz": 0.189, "highest_NQR_line_MHz": 0.146}, "H2": {"Vzz_1e21_V_per_m2": 2.71, "asymmetry": 0.08, "isotope": "2H", "quadrupole_coupling_size_MHz": 0.187, "highest_NQR_line_MHz": 0.144}, "I1": {"Vzz_1e21_V_per_m2": -18.4, "asymmetry": 0.32, "isotope": "127I", "quadrupole_coupling_size_MHz": 306, "highest_NQR_line_MHz": 89.9}, "I2": {"Vzz_1e21_V_per_m2": -14.2, "asymmetry": 0.2, "isotope": "127I", "quadrupole_coupling_size_MHz": 236, "highest_NQR_line_MHz": 70.2}}}, "structure": {"cell": {"a": 6.832, "b": 9.736, "c": 15.556}, "sites": [["Cu", "4c", 0.0295, 0.25, 0.0913], ["Cu", "8d", 0.0251, 0.0453, 0.3289], ["C", "4c", 0.4317, 0.25, 0.8506], ["C", "8d", 0.2443, 0.1337, 0.9459], ["N", "4c", 0.1784, 0.25, 0.9811], ["N", "8d", 0.1288, 0.629, 0.3808], ["H", "4c", 0.0368, 0.25, 0.7017], ["H", "8d", 0.1952, 0.037, 0.9729], ["I", "4c", 0.1542, 0.25, 0.4173], ["I", "8d", 0.1462, 0.0278, 0.1705]], "relaxed_in": "r²SCAN+rVV10", "starting_structure": "a measured one from the Crystallography Open Database"}, "ground_state": {"method": "r²SCAN+rVV10", "program": "dft", "energy_above_hull_meV_per_atom": 157, "magnetic_order": "none"}, "notes_on_the_results": {"notes": ["By Löwdin's projections, Cu1's d orbitals hold 9.84 electrons, and dxy + dx²−y² − (dxz + dyz)/2 − dz² is +0.04, with z along the axis of Vzz; Cu2's d orbitals hold 9.85 electrons, and dxy + dx²−y² − (dxz + dyz)/2 − dz² is +0.02, with z along the axis of Vzz. These counts move charge from anions to cations, so they compare only between sites with like neighbours, and to about 0.03 electron. A positive imbalance makes Vzz more positive, but uneven p orbitals, which aren't counted, often outweigh it.", "Where the asymmetry is near 1, Vzz's sign and axis say little."]}, "run_times": {"this_property": ["r²SCAN+rVV10 single point with electric field gradients (60 atoms, 40 k-points): 1.8 min on 16 vCPUs (Intel Xeon).", "r²SCAN+rVV10 single point (60 atoms, 40 k-points): 2.1 min on 16 vCPUs (Intel Xeon).", "Together these used 63 vCPU-minutes."]}}